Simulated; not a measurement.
{"formula": "La3YRu2", "space_group": "C2/m", "property": "electric field gradients and quadrupole couplings", "method": {"name": "r²SCAN", "program": "dft", "known_error": "In our tests on 74 crystals, 83 quadrupole couplings of various elements lay typically 10% from the measured ones, and within 25% four times in five, though small ones can be far off."}, "notes": ["The gradients are for atoms at rest. Vzz is the tensor's principal value of largest size. A coupling is the size of eQVzz/h, for the isotope's tabulated quadrupole moment Q (Stone, IAEA, INDC(NDS)-0833, 2021). A site's number counts its element's sites in the structure's order."], "caution": "Some of these results are doubtful; see the notes after them.", "structure": {"cell": {"a": 18.365, "b": 4.371, "c": 8.942, "beta": 105.7}, "sites": [["La", "4i", 0.0609, 0, 0.2024], ["La", "4i", 0.1893, 0, 0.5771], ["La", "4i", 0.3211, 0, 0.9598], ["Y", "4i", 0.4401, 0, 0.3254], ["Ru", "4i", 0.1279, 0, 0.8844], ["Ru", "4i", 0.3826, 0, 0.6171]], "relaxed_in": "r²SCAN", "starting_structure": "a calculated one from the Alexandria database"}, "values": {"sites": {"La1": {"Vzz_1e21_V_per_m2": -7.98, "asymmetry": 0.44, "Vzz_axis": "at 88° to its shortest bond (to Ru)", "isotope": "139La", "quadrupole_coupling_size_MHz": 39.7, "highest_NQR_line_MHz": 8.35}, "La2": {"Vzz_1e21_V_per_m2": -4.08, "asymmetry": 0.42, "Vzz_axis": "at 86° to its shortest bond (to Ru)", "isotope": "139La", "quadrupole_coupling_size_MHz": 20.3, "highest_NQR_line_MHz": 4.28}, "La3": {"Vzz_1e21_V_per_m2": -12.3, "asymmetry": 0.81, "Vzz_axis": "at 89° to its shortest bond (to Ru)", "isotope": "139La", "quadrupole_coupling_size_MHz": 61.5, "highest_NQR_line_MHz": 12.2}, "Y": {"Vzz_1e21_V_per_m2": -0.75, "asymmetry": 0.15}, "Ru1": {"Vzz_1e21_V_per_m2": 14.7, "asymmetry": 0.85, "isotope": "101Ru", "quadrupole_coupling_size_MHz": 163, "highest_NQR_line_MHz": 44.2}, "Ru2": {"Vzz_1e21_V_per_m2": -17.0, "asymmetry": 0.65, "isotope": "101Ru", "quadrupole_coupling_size_MHz": 189, "highest_NQR_line_MHz": 52.9}}}, "ground_state": {"method": "r²SCAN", "program": "dft", "energy_above_hull_meV_per_atom": 83, "magnetic_order": "none"}, "notes_on_the_results": {"notes": ["At Y, Ru1 and Ru2, a coarser mesh of k-points may change the gradient by up to a quarter, or by 0.04 × 10²¹ V/m² where it is small.", "Where the asymmetry is near 1, Vzz's sign and axis say little."]}, "run_times": {"this_property": ["r²SCAN single point with electric field gradients, 2 runs (12 atoms): 22 s (288 k-points) and 33 s (525 k-points) on 16 vCPUs (AMD EPYC)."]}}